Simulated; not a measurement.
{"fragment": "Mo(CH2CHCHCH2)(CH2CHCHCH)", "formula": "MoC8H11", "face": "Mo(110)", "about": "Part of a network of reactions for the thermal atomic layer deposition of Mo on itself. The slab was cut from the crystal at rev-vdW-DF2's lattice (a = 3.149 Å), and is 6.7 Å thick, with its lowest 50% of atoms held. In rev-vdW-DF2's tests of this slab with Cl, CO and an adatom, a finer k-mesh than the energies' moved an energy of adsorption by up to 0.03 eV (1.5%), a wider cell (where the site was the same) by 0.02 eV (0.8%), and more held layers by 0.02 eV (0.9%), where the percentages are of those energies' mean size. ", "method": "Plane-wave PAW DFT. rev-vdW-DF2 made the structures and vibrations, from starts that learned potentials proposed, and r²SCAN+rVV10, optB88-vdW and RPBE are single points on those structures. optB88-vdW is close kin to rev-vdW-DF2, so their agreement shows little, and RPBE has no dispersion, so it binds large fragments too weakly. A star marks what is adsorbed. Each fragment is alone in its cell on a clean face, where a film that grows is crowded and rough. Energies are electronic, with no zero-point energy unless they say so. The slab is Mo64, with its lowest 32 atoms held, in a cell of 1.12 nm² by 25 Å, with a dipole correction. Its k-mesh is 2×2 shifted for structures and 3×3 for energies, which are extrapolated from a Gaussian smearing of 0.2 eV. Each energy had a search for lower electronic states. rev-vdW-DF2's also tested for a magnet, and the other methods have spin only where it found one. Free molecules and solids were relaxed in rev-vdW-DF2 too, in cells and meshes of their own, and each method has one cutoff for them and the slab. Atoms count as bonded within 1.22 times the sum of their covalent radii plus 0.1 Å, and hollows of different stacking aren't told apart. Wavenumbers are with the slab held still, so by the reduced mass the stretch of a bond to one of its atoms is too low, by up to about half where that atom is much the lighter.", "search": "The learned potential PET-MAD relaxed 112 starts, which were made by docking it at random sites. It then tried 96 changes to the lowest. Another learned potential relaxed 144 more starts. DFT relaxed 6 of the proposed structures.", "known_errors": ["Against 9 binding energies of H, O and small molecules on Ru, Rh and Ir, derived from measurements, the mean absolute error was 0.33 eV (29% of the mean size) in rev-vdW-DF2, 0.49 (43%) in r²SCAN+rVV10, 0.33 (29%) in optB88-vdW and 0.29 (25%) in RPBE. In rev-vdW-DF2, all of them were too strong. RPBE's error is mostly that of NH₃ and two alkanes, which it binds too weakly or not at all. In rev-vdW-DF2, 7 differences between them of over 0.2 eV (0.61 on average) were 25% off, and 100% had the right sign. So rev-vdW-DF2 missed our pass mark (0.2 eV and 25%, with differences under 50% off and 85% right in sign). Trends between faces are barely tested. No measured case had a halogen, a precursor or a large ligand, or was on Mo or a compound.", "In all 26 whole reactions that were checked against tabulated enthalpies (of metal halides, carbonyls and RuO₄), all four methods put the way from the gaseous precursor to the film too far uphill, by a mean 1.6 to 1.9 eV a molecule (47% to 57% of the mean size). Their spread doesn't show this error, and how it's shared among the steps is unknown.", "A random 75 early fragments were searched again, about three times as hard and from another seed. In rev-vdW-DF2 that found a state over 0.1 eV lower (3% of a mean formation energy) in 6 of them, by at most 0.8 eV. The larger ones among them had had about 50 to 65 starts on PET-MAD, where later ones have 112."], "first_starts_that_became_something_else_on_PET-MAD": {"Mo(CH2CHCHCH2)(CH2CHCCH)* + H*": 6, "Mo(CH2CHCHCH2)(CH2CCHCH)* + H*": 5, "MoH(CH2CHCHCH2)* + CHCHCHCH*": 1, "MoH(CH2CHCHCH2)(CH2CHCHC)*": 1, "others": 3}, "formation_energy_eV": {"reaction": "Mo(solid) + 8 CH4(g) → Mo(CH2CHCHCH2)(CH2CHCHCH)* + 10.5 H2(g)", "rev-vdW-DF2": 5.22, "r²SCAN+rVV10": 5.79, "optB88-vdW": 5.42, "RPBE": 8.45, "range": "3.23 eV, 52% of their mean size (0.57 eV without RPBE)", "signs": "agree"}, "in_rev-vdW-DF2": {"bonded": "Mo to 4 Mo; C to 2 Mo (×2); H to 1 Mo (×3); C to 1 Mo (×3); C to 3 Mo (×2)", "bonds_to_the_slab_Å": {"Mo1–Mo(s)": [2.37, 2.71, 2.89, 2.94], "C2–Mo(s)": [2.29, 2.45], "H4–Mo(s)": [2.12], "C5–Mo(s)": [2.19], "C7–Mo(s)": [2.33, 2.54, 2.58], "H8–Mo(s)": [2.17], "C9–Mo(s)": [2.38], "C12–Mo(s)": [2.26, 2.39], "C16–Mo(s)": [2.39], "C18–Mo(s)": [2.22, 2.4, 2.5], "H19–Mo(s)": [2.11]}, "own_bonds_Å": {"C2–C5": 1.46, "C5–C7": 1.47, "C7–H8": 1.14, "Mo1–C9": 2.23, "C7–C9": 1.51, "Mo1–C12": 2.4, "Mo1–C14": 2.2, "C12–C14": 1.45, "Mo1–C16": 2.44, "C14–C16": 1.45, "C16–C18": 1.51, "C18–H19": 1.14}, "bader_charge_e": -2.07, "bader_charges_e": {"Mo1": 0.57, "C2": -0.37, "C5": -0.17, "C7": -0.29, "C9": -0.39, "C12": -0.53, "C14": -0.19, "C16": -0.24, "C18": -0.44}, "work_function_eV": {"clean": 4.84, "with_it": 3.75}, "d_band_centre_of_the_bonded_atoms_when_clean_eV": -0.21, "largest_move_of_a_slab_atom_Å": 0.14, "wavenumbers_cm-1": "108 118 132 168 198 201 228 248 268 287 315 323 341 362 390 419 450 473 496 531 595 613 658 673 695 720 791 829 847 866 951 984 1019 1029 1048 1054 1061 1085 1090 1133 1142 1179 1191 1264 1297 1311 1322 1325 1338 2475 2508 2522 2620 2702 2887 2911 2916 2966 2982 3043", "poses_and_their_eV_above_it_on_the_structures_mesh": [["Mo to 4 Mo; C to 2 Mo (×2); H to 1 Mo (×3); C to 1 Mo (×3); C to 3 Mo (×2)", 0.0], ["Mo to 4 Mo; C to 3 Mo (×4); H to 1 Mo (×4); C to 1 Mo (×4)", 0.16], ["Mo to 4 Mo; C to 3 Mo; H to 1 Mo (×2); C to 1 Mo (×2); C to 2 Mo (×3)", 0.57], ["Mo to 4 Mo; C to 3 Mo (×2); H to 1 Mo (×3); C to 1 Mo (×3); C to 2 Mo", 0.74]], "structure_Å": "Mo1 0.00 0.00 1.95; C2 4.10 -4.13 1.90; H3 4.07 -5.13 2.36; H4 5.13 -3.68 2.09; C5 3.00 -3.25 2.26; H6 2.22 -3.60 2.95; C7 3.07 -1.82 1.93; H8 4.11 -1.38 2.12; C9 1.96 -0.93 2.45; H10 2.38 -0.07 3.00; H11 1.28 -1.52 3.12; C12 -2.22 -0.91 1.99; H13 -2.24 -1.87 2.53; C14 -1.98 0.17 2.92; H15 -1.92 -0.06 3.99; C16 -1.81 1.54 2.48; H17 -1.26 2.19 3.18; C18 -2.90 2.32 1.76; H19 -3.92 1.91 2.06; H20 -2.90 3.39 2.12; Mo(s) -0.86 -1.08 0.03; Mo(s) -1.62 1.60 0.10; Mo(s) 1.95 -0.99 0.07; Mo(s) 1.05 1.58 0.03; Mo(s) 5.59 -3.62 0.02; Mo(s) 2.80 -3.56 0.10; Mo(s) 4.65 -1.01 0.06; Mo(s) -3.50 -0.99 0.13; Mo(s) -4.40 1.58 0.03; Mo(s) -2.65 4.11 0.04"}, "run_times": ["a search for a fragment's poses with the learned potential PET-MAD (84 atoms): 840 s on 16 vCPUs (Intel Xeon).", "relaxations with a learned potential, and not DFT (84 atoms): 25 s on one shared H100.", "rev-vdW-DF2 relaxation of a slab, 7 runs (64 to 84 atoms): 29 to 806 s each on 16 vCPUs (AMD EPYC, Intel Xeon).", "rev-vdW-DF2 single point on a slab, with a search for lower electronic states, 3 runs (64 to 84 atoms): 20 to 1,056 s each on 16 vCPUs (AMD EPYC, Intel Xeon).", "r²SCAN+rVV10 single point on a slab, with a search for lower electronic states, 2 runs (64 to 84 atoms): 166 to 363 s each on 16 vCPUs (AMD EPYC, Intel Xeon).", "optB88-vdW single point on a slab, with a search for lower electronic states, 2 runs (64 to 84 atoms): 41 to 133 s each on 16 vCPUs (AMD EPYC, Intel Xeon).", "RPBE single point on a slab, with a search for lower electronic states, 2 runs (64 to 84 atoms): 43 to 45 s each on 16 vCPUs (AMD EPYC).", "rev-vdW-DF2 force constants of an adsorbate by finite differences in the DFT code, 4 runs (84 atoms): 422 to 851 s each on 16 vCPUs (AMD EPYC, Intel Xeon)."]}